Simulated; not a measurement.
{"formula": "Al2O3", "space_group": "Pbcn", "property": "point defect", "of": {"defect": "C on O's site", "site": ["O", "8d", 0.1541, 0.393, 0.3981]}, "method": {"name": "r²SCAN supercell at one k-point, searched from several starting structures in PBEsol, corrected for its size, and set against HSE06's band edges", "program": "VASP 6.6.1, with our DFT code for the band edges and the permittivity, and pydefect 0.10.1 for the correction", "known_error": "Twenty-four acceptors' levels were 0.26 eV from measured ones on average, and mostly too deep; formation energies were 0.5 eV off for Schottky and Frenkel pairs, nearly all in halides, and a like calculation of neutral oxygen vacancies was 0.8 eV off."}, "notes": ["The remaining notes are on the crystal's structure and ground state.", "The gap in r²SCAN is typically 20 to 30% too narrow, by our tests."], "caution": "Some of these results are doubtful; see the notes after them.", "structure": {"cell": {"a": 7.018, "b": 4.798, "c": 4.939}, "sites": [["Al", "8d", 0.1093, 0.2479, 0.031], ["O", "4c", 0, 0.9501, 0.25], ["O", "8d", 0.1541, 0.393, 0.3981]], "relaxed_in": "r²SCAN", "starting_structure": "a calculated one from the Materials Project"}, "values": {"host_band_gap_eV": 7.49, "stable_charges": null, "transition_levels": [{"charges": "+4/+2", "above_valence_band_eV": null, "below_conduction_band_eV": null}, {"charges": "+2/+1", "above_valence_band_eV": null, "below_conduction_band_eV": null}, {"charges": "+1/-1", "above_valence_band_eV": 3.46, "below_conduction_band_eV": 4.03}, {"charges": "-1/-2", "above_valence_band_eV": 5.29, "below_conduction_band_eV": 2.2}], "formation_energy_with_fermi_level_at_valence_band_top_eV": {"+4": -5.58, "+3": -3.15, "+2": null, "+1": 1.7, "0": 5.17, "-1": 8.61, "-2": 13.9}, "formation_energy_with_fermi_level_in_mid_gap_eV": 4.87, "growth_for_these_energies": {"favours_the_defect": "most", "chemical_potentials_from_elements_at_0_K_eV": {"C": 0.0, "O": -4.74}, "in_equilibrium_with": ["elemental C", "solid Al₄CO₄ from the Materials Project"]}, "unpaired_electrons": {"+4": 0, "+2": 0, "+1": 1, "-1": 1, "-2": 0}, "capture_of_a_carrier": {"charge_before": 1, "captures": "electron", "zero_phonon_line_eV": 4.02, "relaxation_energy_eV": 1.59, "mean_phonon_energy_meV": 91, "huang_rhys_factor": null, "classical_barrier_to_nonradiative_capture_eV": 0.93, "emission_peak_if_radiative_eV": 2.43, "emission_width_at_300_K_eV": 0.92}}, "ground_state": {"method": "r²SCAN", "program": "our DFT code", "energy_above_hull_meV_per_atom": 101, "magnetic_order": "none"}, "notes_on_the_results": {"notes": ["Charges from +4 to −2 were calculated, in a supercell of 80 atoms whose images lie 9.6 Å apart. There, at one mean-value k-point, away from Γ, VASP relaxed 22 defect structures with PBEsol, and then, with r²SCAN, the best at each charge that the defect held. A relaxation stops, often at its first step in the second functional, once it is predicted to gain under 4 meV more in the first or 8 meV in the second, and that gain is counted. One that runs out of steps may have up to 50 meV left. The size correction (after Kumagai and Oba) uses a static permittivity of 9.9 to 13.8 by axis. Of two sites it is on the one that is lowest at a charge of −2, by 0.95 eV in PBEsol. Its other charges were started only there, and on another site its levels may differ.", "Aligned by the mean electrostatic potential, HSE06's valence-band top lies 0.89 eV below r²SCAN's, and its conduction-band bottom 0.02 eV above r²SCAN's, whose gap is 6.57 eV with the supercell's settings. Unless it is said below, a deep level stays put while those edges move, so its depth changes by that edge's shift.", "The level (+1/−1) takes more than one electron at once, but there the charge 0 lies 0.01 eV higher, so near that a negative U isn't shown.", "At a charge of −2, it has 4 Al at 1.85 to 1.95 Å, where O had 4 Al at 1.87 to 2.01 Å. At a charge of −1, with one unpaired electron and 64% of the atoms' spin on one C, it has 4 Al at 1.90 to 2.03 Å, where O had 4 Al at 1.87 to 2.01 Å. At a charge of +1, with one unpaired electron and 60% of the atoms' spin on one C, it has 1 O at 1.55 Å and 2 Al at 1.92 to 2.07 Å, where O had 4 Al at 1.87 to 2.01 Å (of which 2 Al are now 2.10 to 2.32 Å away), and lies 0.5 Å off the site. At a charge of +4, it has 2 O at 1.31 Å and 1 Al at 2.04 Å, where O had 4 Al at 1.87 to 2.01 Å (of which 3 Al are now 2.52 to 2.77 Å away), and lies 1.0 Å off the site, and one O atom has moved 0.9 Å towards the defect's site.", "At a charge of +2 it or the atoms near it can rearrange, but the best such structure that was found misses being stable by 0.17 eV where it comes nearest: it has 2 O at 1.51 to 1.59 Å and 2 Al at 1.99 Å, where O had 4 Al at 1.87 to 2.01 Å (of which 2 Al are now 2.26 to 2.54 Å away), and lies 0.7 Å off the site.", "At a charge of +1 the defect can capture an electron from the conduction-band bottom, which frees 4.02 eV. The atoms then move, by 4.4 amu^½ Å in mass-weighted distance, and give 1.59 eV to phonons, so the emission peaks at 2.43 eV. Of that relaxation, 0.51 eV is the correction for the cell's size, mostly for the ions' polarisation beyond it. The motion and its forces are only those within the cell. By the forces that set off that motion, the phonons' mean energy is 91 meV, and so the Huang–Rhys factor is 17. That makes the band 0.90 eV wide at half its height in the cold, and 0.92 eV at 300 K. The two states' parabolas cross 0.93 eV up, which is the classical barrier to capture without light. Any error in HSE06's gap passes into these energies. This capture is at the level (+1/0), 3.47 eV above the valence-band top and 4.02 eV below the conduction-band bottom. That isn't among the levels above, since the state at a charge of 0 misses being stable by 0.01 eV where it comes nearest. In that state, it has 3 Al at 1.87 to 1.97 Å and 1 O at 1.97 Å, where O had 4 Al at 1.87 to 2.01 Å (of which 1 Al is now 2.53 Å away), and lies 0.4 Å off the site. Stiff modes rule the phonons' mean energy, and far softer ones the atoms' motion, so that Huang–Rhys factor can't be trusted. In our tests in GaN, this method's emission peaks were 0.15 to 0.9 eV too low.", "The closed shell at a charge of +2 came out unstable beside a stable open one, from whose structure it wasn't started. So a lower form or spin of it may have been missed, and its energy and levels aren't settled.", "These numbers aren't settled, and are only for information. The charges that came out stable are +4, +1, −1 and −2. With the Fermi level at the valence-band top, the formation energy came out at −0.56 eV at a charge of +2. Counted from the valence-band top, the runs put the level (+4/+1) at 2.42 eV.", "O₂ is taken as no richer than at 1000 K and 1 bar, and all else is at 0 K. With the Fermi level less than 1.39 eV above the valence-band top, or less than 0.54 eV below the conduction-band bottom, its energy is below zero, so it would form until it had pushed the Fermi level back.", "The size correction reaches 2.6 eV, so the energy at a charge of +4 is less sure. No charge more positive than +4 was calculated, though it may reach one, so a level may be missing, and the formation energy too high. Only the nearest neighbours are listed, so longer bonds may be left out. HSE06 often makes so wide a gap too narrow, by a few tenths of an eV or, in the widest, by over 2 eV, so levels may lie further from one edge or both than is given, and one just inside the true gap may be missed. The edges' error also passes into the formation energies of charged states, and of those with a shallow or localised carrier.", "The remaining notes are on the crystal's structure and ground state.", "The crystal lies 101 meV per atom above another structure of this formula, a measured one (COD 2300448) in space group R-3c."]}, "run_times": {"this_property": ["Our DFT code, r²SCAN single point (20 atoms, 72 k-points): 9 s on 4 vCPUs (Intel Xeon Platinum 8375C).", "Our DFT code, HSE06 single point (20 atoms, 32 k-points): 9 s on 16 vCPUs (AMD EPYC).", "Our DFT code, r²SCAN single point with band energies (20 atoms, 96 k-points, bands at 4 k-points): 6 s on 16 vCPUs (AMD EPYC).", "Our DFT code, r²SCAN DFPT Γ-point phonons, permittivity and Born charges with their ground state (20 atoms, 72 k-points, further k-points of its own for the field's response): 20 s on 16 vCPUs (AMD EPYC).", "pydefect, finite-size charge corrections, 26 runs: 2 to 4 s each on 4 vCPUs (AMD EPYC), summing to 69 s.", "Its runs, timed or not, include those on the perfect crystal, and any on an element, but not those behind its hull of competing phases."]}}